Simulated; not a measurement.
{"formula": "CdSnAs2", "space_group": "I-42d", "property": "relaxed structure and ground state", "method": {"name": "vdW-DF2", "program": "VASP 6.6.1", "in_general": "The crystal is relaxed with density functional theory in VASP, a plane-wave PAW code, using vdW-DF2, a nonlocal van der Waals functional, with spin. DFT starts from a learned potential's guess (PET-MAD or PET-OMat) where that lies near the starting structure, and from the starting structure too where the guess goes far. A few collinear magnetic orders are tried wherever a moment survives, and the relaxation keeps the starting symmetry unless such an order lowers it. All this is at 0 K, for perfectly ordered crystals, without zero-point energy, spin–orbit coupling or a Hubbard U. VASP gives the energies, forces and stresses, and our own optimiser moves the atoms and the cell, with the stress corrected for the finite cutoff."}, "structure": {"cell": {"a": 6.408, "c": 12.575}, "sites": [["Cd", "4a", 0, 0, 0], ["Sn", "4b", 0, 0, 0.5], ["As", "8d", 0.2534, 0.25, 0.125]], "relaxed_in": "vdW-DF2", "starting_structure": "a calculated one from the Materials Project", "before_relaxation": {"space_group": "I-42d", "cell": {"a": 6.146, "c": 12.042}, "sites": [["Cd", "4a", 0, 0, 0], ["Sn", "4b", 0, 0, 0.5], ["As", "8d", 0.2546, 0.25, 0.125]]}}, "values": {"volume_Å3_per_atom": 32.27, "density_g_per_cm3": 4.9, "formation_energy_eV_per_atom": -0.127, "band_gap_eV": 0.0, "magnetic_order": "none"}, "notes_on_the_results": {"notes": ["Relaxed CdSnAs₂: space group I-42d, 8 atoms in the primitive cell, 32.27 Å³ per atom, 4.90 g/cm³", "Neighbours: Cd has 4 As at 2.77 Å [CdAs₄ tetrahedron]. Sn has 4 As at 2.74 Å [SnAs₄ tetrahedron]. As has 2 Sn at 2.74 Å and 2 Cd at 2.77 Å.", "Formation energy: −0.127 eV per atom, from hcp Cd (space group P6_3/mmc), grey Sn (space group Fd-3m) and grey As (space group R-3m).", "Magnetism: no moments survive from a start with parallel spins.", "Band gap (vdW-DF2): none, or under 0.05 eV, as the valence and conduction bands touch or nearly do. They are at most 0.01 eV apart, and the search goes no further. The density of states at the Fermi level, averaged over about 0.1 eV, is under 0.02 per eV per atom."]}, "run_times": {"this_calculation": ["VASP, vdW-DF2 single point, 3 runs (8 atoms): from 33 s (16 k-points, spin-polarised, light settings) to 1.9 min (128 k-points) on 16 vCPUs, summing to 3.4 min.", "The learned potential PET-OMat, finite-difference Hessian to precondition DFT's relaxation, 2 runs (8 atoms): 7 to 12 s each on 4 vCPUs.", "VASP, vdW-DF2 relaxation, 2 runs (8 atoms): 2.1 min (75 k-points, 3 steps) and 2.3 min (36 k-points, 4 steps) on 16 vCPUs.", "VASP, vdW-DF2 single point with band energies (8 atoms, 75 k-points, bands at 239 k-points): 5.1 min on 16 vCPUs (AMD EPYC).", "Together these used 3.5 vCPU-hours."]}}